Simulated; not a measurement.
{"formula": "Al7BN8", "space_group": "Cm", "property": "a dopant's or impurity's charge states, levels and formation energy", "of": {"defect": "C on N's site", "site": ["N", "2a", 0.4203, 0, 0.671]}, "series": ["Guests on N's site in Al7BN8 (Cm)", "C on N's site in different crystals"], "results": {"r²SCAN": {"method": {"name": "r²SCAN supercell at one k-point, searched from several starting structures in PBEsol, corrected for its size, and set against HSE06's band edges, with the energies of the states that are stable or nearly so from a larger supercell of 240 atoms", "program": "VASP 6.6.1 for the supercells and the alignment of the band edges, and our DFT code for the host's permittivities, gap in HSE06 and competing phases, with our own scripts for the search, the relaxations and the size correction", "known_error": "As it's run here, 23 levels of single acceptors were 0.20 eV from measured ones on average, or 48% of their mean depth, and mostly too deep. It gave no value for 1 more, which may be the harder ones. The tests of the method as it's run here weren't blind: the calculation, and our rules for which values count, were refined after results on those cases had been seen, though nothing was fitted to them. With earlier builds and no larger supercell, a blind test missed our pass mark on 15 acceptors, whose depths were 0.20 eV from measured ones on average (75% of the mean depth), and mostly too large. Formation energies were checked only for 8 interstitial 3d metals in Si, and were 0.43 eV (16%) from measured ones on average, and mostly too low.", "formation_energies": "They are VASP's, all lowered by 0.13 eV, which is our DFT code's difference from it on single points at a charge of −1, each with its own elements. That is because VASP's PAW files here are lighter. At a charge of +5 the shifted energy still lies about 0.17 eV above our DFT code's."}, "values": {"host_band_gap_in_HSE06_eV": 5.08, "stable_charges": [5, 4, 3, 2, 0, -1], "further_charges_may_be_stable": true, "transition_levels": [{"charges": "+5/+4", "above_valence_band_eV": 0.39, "below_conduction_band_eV": 4.69}, {"charges": "+4/+3", "above_valence_band_eV": 0.45, "below_conduction_band_eV": 4.63}, {"charges": "+3/+2", "above_valence_band_eV": 0.67, "below_conduction_band_eV": 4.41}, {"charges": "+2/0", "above_valence_band_eV": 1.25, "below_conduction_band_eV": 3.84}, {"charges": "0/-1", "above_valence_band_eV": 1.8, "below_conduction_band_eV": 3.28}], "formation_energy_with_fermi_level_at_valence_band_top_eV": {"+5": -2.04, "+4": -1.65, "+3": -1.2, "+2": -0.52, "+1": 0.73, "0": 1.97, "-1": 3.77}, "growth_for_these_energies": {"favours_the_defect": "most", "chemical_potentials_from_elements_at_0_K_eV": {"C": 0.0, "N": -2.59}, "in_equilibrium_with": ["the phases into which the crystal would decompose, in its place", "elemental C", "solid B₄C from the Materials Project", "solid BN from the Materials Project"]}, "unpaired_electrons": {"+5": 0, "+4": 1, "+3": 0, "+2": 1, "0": 1, "-1": 0}, "capture_of_a_carrier": {"charge_before": 0, "captures": "electron", "zero_phonon_line_eV": 3.28, "relaxation_energy_eV": 0.94, "mean_phonon_energy_meV": 75, "huang_rhys_factor": 12.5, "classical_barrier_to_nonradiative_capture_eV": 1.47, "emission_peak_if_radiative_eV": 2.35, "emission_width_at_300_K_eV": 0.66}}, "bader_charges": {"method": "Bader's partition of r²SCAN's density in our DFT code, on VASP's structures and spins, in units of e. They are usually much smaller than formal charges.", "by_the_cell's_charge": {"+5": {"guest": 0.63, "atom_that_it_replaces": -2.43, "nearest_neighbours": [{"element": "N", "count": 1, "mean_charge": -1.75, "in_the_perfect_crystal": -2.39}]}, "+4": {"guest": 0.58, "atom_that_it_replaces": -2.43, "nearest_neighbours": [{"element": "N", "count": 1, "mean_charge": -1.75, "in_the_perfect_crystal": -2.39}]}, "+3": {"guest": -0.65, "atom_that_it_replaces": -2.43, "nearest_neighbours": [{"element": "B", "count": 1, "mean_charge": 2.22, "in_the_perfect_crystal": 2.16}, {"element": "N", "count": 1, "mean_charge": -1.89, "in_the_perfect_crystal": -2.41}]}, "+2": {"guest": -1.45, "atom_that_it_replaces": -2.43, "nearest_neighbours": [{"element": "B", "count": 1, "mean_charge": 2.18, "in_the_perfect_crystal": 2.16}, {"element": "N", "count": 1, "mean_charge": -1.78, "in_the_perfect_crystal": -2.39}]}, "0": {"guest": -2.42, "atom_that_it_replaces": -2.43, "nearest_neighbours": [{"element": "Al", "count": 3, "mean_charge": 2.47, "in_the_perfect_crystal": 2.5}, {"element": "B", "count": 1, "mean_charge": 2.09, "in_the_perfect_crystal": 2.16}]}, "−1": {"guest": -2.97, "atom_that_it_replaces": -2.43, "nearest_neighbours": [{"element": "Al", "count": 3, "mean_charge": 2.47, "in_the_perfect_crystal": 2.5}, {"element": "B", "count": 1, "mean_charge": 2.11, "in_the_perfect_crystal": 2.16}]}}}, "second_code": {"method": "Our DFT code repeated the stable states in r²SCAN as single points on VASP's structures and spins, with its own PAW files and its own energies of the elements. It then searched each for a lower electronic state, with the spin free and the atoms held. The structures, the band edges, any change in a larger supercell and any hydrogen-like estimate are taken from the first calculation, so those aren't checked.", "levels_above_valence_band": {"(+5/+4)": {"VASP_eV": 0.39, "dft_eV": 0.41, "difference_as_percent_of_the_gap": 0.3}, "(+4/+3)": {"VASP_eV": 0.45, "dft_eV": 0.54, "difference_as_percent_of_the_gap": 1.7}, "(+3/+2)": {"VASP_eV": 0.67, "dft_eV": 0.7, "difference_as_percent_of_the_gap": 0.6}, "(+2/0)": {"VASP_eV": 1.25, "dft_eV": 1.28, "difference_as_percent_of_the_gap": 0.6}, "(0/−1)": {"VASP_eV": 1.8, "dft_eV": 1.78, "difference_as_percent_of_the_gap": -0.5}}, "formation_energy_from_the_elements_in_mid_gap": {"VASP_eV": 3.94, "dft_eV": 3.82, "difference_as_percent": -3.2}, "search_by_charge": {"+5": "It found no state more than 0.05 eV lower.", "+4": "It found no state more than 0.05 eV lower.", "+3": "It found no state more than 0.05 eV lower.", "+2": "It found no state more than 0.05 eV lower.", "0": "It found no state more than 0.05 eV lower.", "−1": "It found no state more than 0.05 eV lower."}}, "g0w0": {"method": "Our DFT code ran G₀W₀ from r²SCAN, without spin–orbit coupling, on the host's own cell, with a k-mesh of 3×3×3, and on the defect's closed shells, with the supercell's 96 sites and one k-point. A closed shell's quasiparticle gives the level with the atoms held, and our own code corrects that for the cell's size, taking its charge as a point. VASP's energy of the relaxation that follows is added where an electron leaves, and subtracted where one arrives. A level that takes several electrons at once is the mean of its steps. These levels weren't converged in the cell's size or checked against measurements, and a d or f level can depend strongly on the functional from which G₀W₀ starts.", "host's_gap_eV": 5.84, "levels": {"(+5/+4)": {"r²SCAN's_level_as_percent_of_HSE06's_gap": 8, "G₀W₀'s_level_above_its_valence_band_eV": 0.82, "as_percent_of_its_gap": 14, "steps": [{"from_charge": 5, "to_charge": 4, "G₀W₀'s_level_with_the_atoms_held_eV": 1.46, "change_in_a_larger_supercell_eV": 0.35}]}, "(+4/+3)": {"r²SCAN's_level_as_percent_of_HSE06's_gap": 9, "G₀W₀'s_level_above_its_valence_band_eV": 0.08, "as_percent_of_its_gap": 1, "steps": [{"from_charge": 3, "to_charge": 4, "G₀W₀'s_level_with_the_atoms_held_eV": -1.0, "change_in_a_larger_supercell_eV": 0.27}]}, "(+3/+2)": {"r²SCAN's_level_as_percent_of_HSE06's_gap": 13, "G₀W₀'s_level_above_its_valence_band_eV": 1.03, "as_percent_of_its_gap": 18, "steps": [{"from_charge": 3, "to_charge": 2, "G₀W₀'s_level_with_the_atoms_held_eV": 2.59, "change_in_a_larger_supercell_eV": 0.04}]}, "(+2/0)": {"r²SCAN's_level_as_percent_of_HSE06's_gap": 25, "G₀W₀'s_level_above_its_valence_band_eV": 1.51, "as_percent_of_its_gap": 26, "steps": [{"from_charge": 1, "to_charge": 2, "G₀W₀'s_level_with_the_atoms_held_eV": 0.35, "r²SCAN's_relaxation_energy_eV": 0.88, "change_in_a_larger_supercell_eV": 0.11}, {"from_charge": 1, "to_charge": 0, "G₀W₀'s_level_with_the_atoms_held_eV": 4.88, "r²SCAN's_relaxation_energy_eV": 3.22, "change_in_a_larger_supercell_eV": 0.03}]}, "(0/−1)": {"r²SCAN's_level_as_percent_of_HSE06's_gap": 35, "G₀W₀'s_level_above_its_valence_band_eV": 1.91, "as_percent_of_its_gap": 33, "steps": [{"from_charge": -1, "to_charge": 0, "G₀W₀'s_level_with_the_atoms_held_eV": 1.33, "r²SCAN's_relaxation_energy_eV": 0.6, "change_in_a_larger_supercell_eV": -0.02}]}}}}, "HSE06": {"method": {"name": "HSE06 supercell at one k-point, with the atoms relaxed from where r²SCAN left them after a search in PBEsol, and corrected for its size, with r²SCAN's changes of energy in a larger supercell of 240 atoms", "program": "Our DFT code, after the semilocal runs in VASP 6.6.1, with our own scripts for the search, the relaxations and the size correction", "known_error": "As it's run here, 22 levels of single acceptors were 0.12 eV from measured ones on average, or 29% of their mean depth. It gave no value for 2 more, which may be the harder ones. The tests of the method as it's run here weren't blind: the calculation, and our rules for which values count, were refined after results on those cases had been seen, though nothing was fitted to them."}, "values": {"host_band_gap_eV": 5.04, "stable_charges": [5, 3, 2, 1, 0, -1], "further_charges_may_be_stable": true, "transition_levels": [{"charges": "+5/+3", "above_valence_band_eV": 0.43, "below_conduction_band_eV": 4.62}, {"charges": "+3/+2", "above_valence_band_eV": 0.68, "below_conduction_band_eV": 4.36}, {"charges": "+2/+1", "below_conduction_band_eV": 3.89}, {"charges": "+1/0", "above_valence_band_eV": 1.42, "below_conduction_band_eV": 3.63}, {"charges": "0/-1", "above_valence_band_eV": 1.61, "below_conduction_band_eV": 3.44}]}}, "DD-RSH-CAM": {"method": {"name": "DD-RSH-CAM supercell at one k-point, with the atoms relaxed from where r²SCAN left them after a search in PBEsol, and corrected for its size, with r²SCAN's changes of energy in a larger supercell of 240 atoms", "program": "Our DFT code, after the semilocal runs in VASP 6.6.1, with our own scripts for the search, the relaxations and the size correction", "known_error": "As it's run here, 20 levels of single acceptors were 0.53 eV from measured ones on average, or 122% of their mean depth, and mostly too deep. We count that as a miss. It gave no value for 4 more, which may be the harder ones. The tests of the method as it's run here weren't blind: the calculation, and our rules for which values count, were refined after results on those cases had been seen, though nothing was fitted to them."}, "values": {"host_band_gap_eV": 5.89, "stable_charges": [5, 4, 3, 2, 1, 0, -1], "further_charges_may_be_stable": true, "transition_levels": [{"charges": "+5/+4", "above_valence_band_eV": 1.02, "below_conduction_band_eV": 4.87}, {"charges": "+4/+3", "above_valence_band_eV": 1.21, "below_conduction_band_eV": 4.68}, {"charges": "+3/+2", "above_valence_band_eV": 1.3, "below_conduction_band_eV": 4.6}, {"charges": "+2/+1", "above_valence_band_eV": 1.76, "below_conduction_band_eV": 4.13}, {"charges": "+1/0", "above_valence_band_eV": 2.09, "below_conduction_band_eV": 3.8}, {"charges": "0/-1", "above_valence_band_eV": 2.11, "below_conduction_band_eV": 3.79}], "capture_of_a_carrier": {"charge_before": 0, "captures": "electron", "zero_phonon_line_eV": 3.79, "relaxation_energy_eV": 1.15, "mean_phonon_energy_meV": 73, "huang_rhys_factor": 15.7, "classical_barrier_to_nonradiative_capture_eV": 1.51, "emission_peak_if_radiative_eV": 2.63, "emission_width_at_300_K_eV": 0.73}}}}, "formation_energy_from_the_elements_in_mid_gap": {"about": "The guest comes from its element at 0 K, and any atom that it replaces returns to its own, so no compound limits their chemical potentials. The Fermi level is in the middle of HSE06's gap, and each method has its own lowest charge there. The elements have r²SCAN's structures and magnetic orders in each method, but for weak moments and moves worth under 0.05 eV, and any change that r²SCAN found in a larger supercell is added in each. Unless it's noted otherwise, the r²SCAN and rev-vdW-DF2 values are VASP's, shifted by our DFT code's difference from it on single points in r²SCAN. The HSE06 value comes from the same code and supercells as its levels, with no dispersion forces. The rev-vdW-DF2 value comes from single points in VASP on r²SCAN's structures and spins, at each charge within 0.5 eV of the lowest in r²SCAN. HSE06's and rev-vdW-DF2's formation energies haven't been checked against measurements.", "r²SCAN": {"program": "VASP, shifted towards our DFT code", "charge": -1, "energy_eV": 3.82}, "HSE06": {"program": "our DFT code", "charge": -1, "energy_eV": 3.66, "by_charge_with_fermi_level_at_valence_band_top_eV": {"+5": 0.46, "+3": 1.31, "+2": 2.0, "+1": 3.16, "0": 4.58, "−1": 6.18}}, "rev-vdW-DF2": {"program": "VASP, shifted towards our DFT code", "charge": -1, "energy_eV": 3.81}, "agreement": {"on_the_sign": "they agree", "spread_eV": 0.16, "spread_as_percent_of_the_mean_size": 4}}, "explaining_quantities": {"about": "These are for the first supercell, and the charges that came out stable, except those whose energy is only an estimate. Each functional relaxes from the last one's structure, and stops once it's predicted to gain under 8 meV more (16 in r²SCAN, after its first step), so distances may be a few hundredths of an Å off its own minimum, or still the last one's. One k-point can split bonds that should be equal, by as much as 6% for a soft centre in a narrow gap, and so a splitting of that size doesn't show a real distortion. A guest's move off its site may be false too. Orbitals are Kohn–Sham ones at the supercell's one k-point, which misses the band edges, and count from that functional's own valence-band top with no correction for the cell's charge, so they aren't transition levels. The nearest atoms needn't all be bonded.", "host_band_edges_on_r²SCAN's_structure_with_the_mean_potentials_aligned": {"r²SCAN": {"valence_band_top_eV": 0.0, "conduction_band_bottom_eV": 4.35}, "HSE06": {"valence_band_top_eV": -0.65, "conduction_band_bottom_eV": 4.43}}, "host_static_permittivity_in_r²SCAN_principal_values": [8.9, 9.5, 9.6], "r²SCAN": {"moments_and_shares": "within VASP's atomic spheres", "nearest_atoms_of_the_replaced_atom_Å": {"B": [1.63], "Al": [1.89, 1.91, 1.91]}, "by_charge": {"+5": {"nearest_atoms_Å": {"N": [2.42, 2.44], "B": [1.54]}, "guest_off_its_site_Å": 2.52, "largest_move_of_a_host_atom_Å": 0.91, "the_cell's_moment_μB": 0, "highest_filled_orbital": {"eV": -0.23, "percent_on_the_guest": 0}, "lowest_empty_orbital": {"eV": 1.67, "percent_on_the_guest": 21}}, "+4": {"nearest_atoms_Å": {"N": [2.42, 2.44], "B": [1.53]}, "guest_off_its_site_Å": 2.43, "largest_move_of_a_host_atom_Å": 0.91, "the_cell's_moment_μB": 1, "moment_on_the_guest_μB": 0.01, "highest_filled_orbital": {"eV": 0.3, "percent_on_the_guest": 2}, "lowest_empty_orbital": {"eV": 1.46, "percent_on_the_guest": 16}}, "+3": {"nearest_atoms_Å": {"N": [2.5], "B": [1.52], "Al": [2.18]}, "guest_off_its_site_Å": 1.52, "largest_move_of_a_host_atom_Å": 0.6, "the_cell's_moment_μB": 0, "highest_filled_orbital": {"eV": -0.01, "percent_on_the_guest": 21}, "lowest_empty_orbital": {"eV": 2.06, "percent_on_the_guest": 56}}, "+2": {"nearest_atoms_Å": {"N": [1.52], "B": [1.69], "Al": [2.02, 2.16]}, "guest_off_its_site_Å": 0.39, "largest_move_of_a_host_atom_Å": 0.94, "the_cell's_moment_μB": 1, "moment_on_the_guest_μB": 0.32, "highest_filled_orbital": {"eV": 0.16, "percent_on_the_guest": 32}, "lowest_empty_orbital": {"eV": 1.74, "percent_on_the_guest": 43}}, "0": {"no_atom_moved_in_this_functional": true, "nearest_atoms_Å": {"B": [1.63], "Al": [1.96, 1.99, 1.99]}, "guest_off_its_site_Å": 0.07, "largest_move_of_a_host_atom_Å": 0.09, "the_cell's_moment_μB": 1, "moment_on_the_guest_μB": 0.34, "highest_filled_orbital": {"eV": 0.41, "percent_on_the_guest": 41}, "lowest_empty_orbital": {"eV": 1.5, "percent_on_the_guest": 46}}, "-1": {"nearest_atoms_Å": {"B": [1.54], "Al": [1.91, 1.92, 1.93]}, "guest_off_its_site_Å": 0.06, "largest_move_of_a_host_atom_Å": 0.61, "the_cell's_moment_μB": 0, "highest_filled_orbital": {"eV": 0.85, "percent_on_the_guest": 20}, "lowest_empty_orbital": {"eV": 4.98, "percent_on_the_guest": 1}}}}, "HSE06": {"moments_and_shares": "Hirshfeld's and Voronoi's, in our DFT code", "nearest_atoms_of_the_replaced_atom_Å": {"B": [1.63], "Al": [1.89, 1.91, 1.91]}, "by_charge": {"+5": {"nearest_atoms_Å": {"N": [2.43, 2.45], "B": [1.55]}, "guest_off_its_site_Å": 2.51, "largest_move_of_a_host_atom_Å": 0.92, "the_cell's_moment_μB": 0, "highest_filled_orbital": {"eV": -0.25, "percent_on_the_guest": 0}, "lowest_empty_orbital": {"eV": 2.69, "percent_on_the_guest": 16}}, "+3": {"nearest_atoms_Å": {"N": [2.5], "B": [1.53], "Al": [2.17]}, "guest_off_its_site_Å": 1.53, "largest_move_of_a_host_atom_Å": 0.59, "the_cell's_moment_μB": 0, "highest_filled_orbital": {"eV": 0.04, "percent_on_the_guest": 22}, "lowest_empty_orbital": {"eV": 3.1, "percent_on_the_guest": 51}}, "+2": {"nearest_atoms_Å": {"N": [1.5], "B": [1.68], "Al": [2.01, 2.17]}, "guest_off_its_site_Å": 0.4, "largest_move_of_a_host_atom_Å": 0.94, "the_cell's_moment_μB": 1, "moment_on_the_guest_μB": 0.45, "highest_filled_orbital": {"eV": 0.28, "percent_on_the_guest": 36}, "lowest_empty_orbital": {"eV": 2.57, "percent_on_the_guest": 43}}, "+1": {"nearest_atoms_Å": {"B": [1.66], "N": [1.71], "Al": [1.96, 2.01, 2.05]}, "guest_off_its_site_Å": 0.23, "largest_move_of_a_host_atom_Å": 0.96, "the_cell's_moment_μB": 0, "highest_filled_orbital": {"eV": 0.69, "percent_on_the_guest": 43}, "lowest_empty_orbital": {"eV": 4.56, "percent_on_the_guest": 14}}, "0": {"nearest_atoms_Å": {"B": [1.63], "Al": [1.97, 2.01, 2.02]}, "guest_off_its_site_Å": 0.08, "largest_move_of_a_host_atom_Å": 0.1, "the_cell's_moment_μB": 1, "moment_on_the_guest_μB": 0.52, "highest_filled_orbital": {"eV": 0.55, "percent_on_the_guest": 44}, "lowest_empty_orbital": {"eV": 2.44, "percent_on_the_guest": 50}}, "-1": {"nearest_atoms_Å": {"B": [1.53], "Al": [1.91, 1.92, 1.94]}, "guest_off_its_site_Å": 0.06, "largest_move_of_a_host_atom_Å": 0.62, "the_cell's_moment_μB": 0, "highest_filled_orbital": {"eV": 0.88, "percent_on_the_guest": 23}, "lowest_empty_orbital": {"eV": 5.68, "percent_on_the_guest": 1}}}}, "DD-RSH-CAM": {"moments_and_shares": "Hirshfeld's and Voronoi's, in our DFT code", "nearest_atoms_of_the_replaced_atom_Å": {"B": [1.63], "Al": [1.89, 1.91, 1.91]}, "by_charge": {"+5": {"nearest_atoms_Å": {"N": [2.43, 2.45], "B": [1.55]}, "guest_off_its_site_Å": 2.51, "largest_move_of_a_host_atom_Å": 0.92, "the_cell's_moment_μB": 0, "highest_filled_orbital": {"eV": -0.27, "percent_on_the_guest": 0}, "lowest_empty_orbital": {"eV": 3.67, "percent_on_the_guest": 15}}, "+4": {"nearest_atoms_Å": {"N": [2.42, 2.45], "B": [1.54]}, "guest_off_its_site_Å": 2.42, "largest_move_of_a_host_atom_Å": 0.93, "the_cell's_moment_μB": 1, "moment_on_the_guest_μB": 0.02, "highest_filled_orbital": {"eV": 0.9, "percent_on_the_guest": 3}, "lowest_empty_orbital": {"eV": 3.33, "percent_on_the_guest": 11}}, "+3": {"nearest_atoms_Å": {"N": [2.5], "B": [1.53], "Al": [2.18]}, "guest_off_its_site_Å": 1.55, "largest_move_of_a_host_atom_Å": 0.59, "the_cell's_moment_μB": 0, "highest_filled_orbital": {"eV": 0.13, "percent_on_the_guest": 24}, "lowest_empty_orbital": {"eV": 4.19, "percent_on_the_guest": 51}}, "+2": {"nearest_atoms_Å": {"N": [1.5], "B": [1.69], "Al": [2.01, 2.19]}, "guest_off_its_site_Å": 0.4, "largest_move_of_a_host_atom_Å": 0.95, "the_cell's_moment_μB": 1, "moment_on_the_guest_μB": 0.47, "highest_filled_orbital": {"eV": 0.36, "percent_on_the_guest": 37}, "lowest_empty_orbital": {"eV": 3.67, "percent_on_the_guest": 43}}, "+1": {"nearest_atoms_Å": {"B": [1.67], "N": [1.72], "Al": [1.97, 2.02, 2.05]}, "guest_off_its_site_Å": 0.22, "largest_move_of_a_host_atom_Å": 0.97, "the_cell's_moment_μB": 0, "highest_filled_orbital": {"eV": 0.8, "percent_on_the_guest": 44}, "lowest_empty_orbital": {"eV": 5.48, "percent_on_the_guest": 13}}, "0": {"nearest_atoms_Å": {"B": [1.63], "Al": [1.98, 2.02, 2.02]}, "guest_off_its_site_Å": 0.09, "largest_move_of_a_host_atom_Å": 0.1, "the_cell's_moment_μB": 1, "moment_on_the_guest_μB": 0.53, "highest_filled_orbital": {"eV": 0.59, "percent_on_the_guest": 44}, "lowest_empty_orbital": {"eV": 3.43, "percent_on_the_guest": 49}}, "-1": {"nearest_atoms_Å": {"B": [1.54], "Al": [1.92, 1.93, 1.94]}, "guest_off_its_site_Å": 0.07, "largest_move_of_a_host_atom_Å": 0.63, "the_cell's_moment_μB": 0, "highest_filled_orbital": {"eV": 0.97, "percent_on_the_guest": 25}, "lowest_empty_orbital": {"eV": 6.6, "percent_on_the_guest": 1}}}}}, "structure": {"host": {"relaxed_in": "r²SCAN", "relaxed_by": "our DFT code", "cell": {"a": 9.766, "b": 6.092, "c": 7.183, "beta": 132.7}, "sites": [["Al", "2a", 0, 0, 0], ["Al", "2a", 0.0951, 0, 0.6771], ["Al", "2a", 0.5158, 0, 0.004], ["Al", "4b", 0.2637, 0.2519, 0.5113], ["Al", "4b", 0.3422, 0.2447, 0.1726], ["B", "2a", 0.5887, 0, 0.6741], ["N", "2a", 0.3234, 0, 0.0039], ["N", "2a", 0.4203, 0, 0.671], ["N", "2a", 0.7938, 0, 0.9766], ["N", "2a", 0.9055, 0, 0.6749], ["N", "4b", 0.0727, 0.2707, 0.5221], ["N", "4b", 0.1504, 0.2458, 0.1743]], "starting_structure": "an ordered model of a disordered alloy, made by putting other elements into a structure from the Materials Project or the Crystallography Open Database and relaxing it with the learned potential PET-OMat"}, "defect_in_r²SCAN": {"supercell_vectors_Å": [[9.766, 0.0, 0.005], [4.883, -9.137, 0.003], [-0.018, 0.0, -10.558]], "the_16_nearest_atoms_from_the_guest_by_charge_Å": {"+5": [["N", -0.05, 0.99, -0.62], ["B", -0.06, -1.32, 0.78], ["N", 0.0, -2.41, -0.2], ["N", -0.08, -1.05, 2.2], ["Al", -0.73, 2.4, 0.6], ["N", 2.42, -0.89, 0.54], ["Al", -0.72, 0.67, -2.47], ["Al", 2.75, 0.69, -0.36], ["N", -0.01, 2.1, 2.22], ["Al", 1.88, -0.93, 2.32], ["N", -0.01, -0.9, -3.0], ["Al", 1.97, -2.46, -0.35], ["Al", -0.61, -2.41, -2.12], ["Al", -0.59, 0.62, 3.17], ["N", 2.41, 0.65, -2.15], ["N", -2.53, 2.09, 0.49]], "+4": [["N", 0.04, 1.0, -0.63], ["B", -0.04, -1.31, 0.78], ["N", 0.09, -2.41, -0.2], ["N", 0.02, -1.05, 2.21], ["Al", -0.64, 2.41, 0.6], ["Al", -0.63, 0.68, -2.47], ["N", 2.53, -0.88, 0.54], ["Al", 2.84, 0.7, -0.36], ["N", 0.09, 2.11, 2.22], ["N", 0.09, -0.89, -3.0], ["Al", 1.98, -0.92, 2.3], ["Al", 2.06, -2.45, -0.35], ["N", -2.43, 2.09, 0.49], ["Al", -0.52, -2.4, -2.12], ["Al", -0.51, 0.63, 3.17], ["N", -2.44, 0.6, -2.15]], "+3": [["N", 0.87, 0.0, 1.05], ["B", 0.74, 0.0, -1.33], ["Al", -1.9, 0.0, 1.06], ["N", 1.04, 1.4, -1.79], ["N", 1.04, -1.4, -1.79], ["Al", 0.38, 1.68, 1.96], ["Al", 0.38, -1.68, 1.96], ["N", -1.47, 1.59, 1.85], ["N", -1.47, -1.59, 1.85], ["Al", 2.86, 0.0, 0.92], ["Al", 0.44, 3.02, -0.84], ["Al", 0.44, -3.03, -0.84], ["N", 1.05, 3.01, 0.89], ["N", 1.05, -3.02, 0.89], ["Al", -2.21, 1.84, -1.89], ["N", -1.41, 3.03, -0.85]], "+2": [["N", 1.22, -0.78, -0.45], ["B", 1.59, 0.49, 0.32], ["Al", -1.22, -1.38, -0.82], ["Al", -0.91, 0.24, 1.95], ["Al", -1.02, 1.84, -0.75], ["N", 1.98, 0.33, 1.84], ["N", 2.04, 1.71, -0.58], ["N", -0.55, -2.81, 0.15], ["N", -0.57, -1.26, -2.55], ["Al", 1.28, -2.74, 0.22], ["N", -0.44, 1.75, -2.47], ["Al", 1.28, -1.19, -2.52], ["N", -0.44, -1.31, 2.79], ["N", -0.41, 3.28, 0.18], ["N", -3.02, -1.04, -0.87], ["Al", 1.44, 1.76, -2.45]], "0": [["B", 1.63, 0.01, 0.03], ["Al", -0.84, -1.57, -0.82], ["Al", -0.86, 1.62, -0.77], ["Al", -0.8, 0.07, 1.82], ["N", 2.13, 0.03, 1.66], ["N", 2.22, -1.39, -0.76], ["N", 2.2, 1.43, -0.75], ["N", -0.27, 1.51, -2.55], ["N", -0.27, -1.5, -2.59], ["N", -0.22, -3.06, 0.06], ["N", -0.27, -1.5, 2.68], ["N", -0.22, 3.11, 0.07], ["N", -0.27, 1.59, 2.72], ["N", -2.66, 0.03, 1.81], ["Al", -3.25, 0.02, 0.07], ["N", -2.75, -1.65, -0.76]], "-1": [["B", 1.48, 0.34, 0.2], ["Al", -0.75, -0.04, 1.76], ["Al", -0.8, 1.51, -0.87], ["Al", -0.71, -1.57, -0.85], ["N", 2.16, 0.03, 1.61], ["N", 2.21, 1.4, -0.75], ["N", -0.19, 3.03, -0.01], ["N", -0.23, 1.47, -2.66], ["N", -0.23, 1.51, 2.67], ["N", -0.22, -1.6, 2.65], ["N", -0.22, -1.57, -2.67], ["N", -0.17, -3.13, -0.01], ["N", -2.63, -0.05, 1.75], ["Al", -3.21, -0.08, 0.0], ["N", -2.72, 1.58, -0.82], ["N", -2.66, -1.72, -0.82]]}}}, "notes": {"on all the methods": ["Charges from +5 to −1 were calculated, in a supercell of 96 atoms whose images lie 9.8 Å apart. There, at one mean-value k-point, away from Γ, VASP relaxed 267 defect structures with PBEsol, and then, with r²SCAN, the best at each charge that the defect held. A relaxation stops, often at its first step in the second functional, once it is predicted to gain under 4 meV more in the first or 8 meV in the second (16 after its first step), and that gain is counted. One that runs out of steps may have up to 50 meV left. The size correction (after Kumagai and Oba) uses a static permittivity of 8.9 to 9.6 by axis. Of the structures in PBEsol, 76 began from random distortions on the reported site, at charges of +5, +4, +3, +2, +1, 0 and −1, and 16 of these came to no usable end. Where PBEsol left other forms near the best there, the lowest few were relaxed in r²SCAN too. Last, eleven in PBEsol began from the best structure of a nearby charge. That stage, with its finds carried to nearby charges, lowered the first supercell's own state by 0.47 eV at +5, 0.27 eV at +4 and 0.21 eV at −1. Each of three sites of N had its own search through the charges. The numbers here are for the site N2, on which the defect costs least in r²SCAN, to within 0.05 eV, at a charge of 0. Of the six sites that N has, only three were calculated.", "The levels on the other sites are only for information, and are from r²SCAN's energies in the first supercell, counted from HSE06's valence-band top. On N4 it costs 1.01 eV more in mid-gap, and has (+4/+2) at 0.74 eV; (+2/0) at 0.93 eV; (0/−1) at 1.95 eV.", "No charge more positive than +5 was calculated, though it may reach one, so a level may be missing, and the formation energy too high.", "Only the nearest neighbours are listed, so longer bonds may be left out.", "An element's sites are numbered in the order in which the structure lists them.", "Every value leaves out spin–orbit coupling, which in r²SCAN hardly changes the host's gap.", "The host was relaxed with its symmetry kept. On a coarser k-mesh that both codes took, VASP's gap with the supercell's PAW files differs from our DFT code's in HSE06 by −0.005 eV (−0.1%), and in DD-RSH-CAM by −0.019 eV (−0.3%).", "DD-RSH-CAM's share of exact exchange comes from the electronic permittivity in r²SCAN, and wasn't made self-consistent. Fitted to the screening in the random-phase approximation on r²SCAN's bands, its inverse range is 1.45 Å⁻¹.", "The search can still miss a lower structure. In 91 settled defects of a random sample, twelve further random starting structures at each charge that they held lowered the least energy at some Fermi level by over 0.1 eV in 11, in r²SCAN's first supercell. The median of those falls was 0.4 eV (17% of the gap), and the largest 1.9 eV. Counting unstable charges too, 27 of 424 states fell by over 0.1 eV. This record's values include no such further random structures.", "At a charge of +5, +4 and −1, the stage with random starts replaced the search's earlier state, for a gain of under 0.5 eV. That earlier state didn't go on to any larger supercell or hybrid, where it could be the lower. ", "To scale any error here, 0.1 eV is 2% of this crystal's gap in HSE06. The tests and other runs of ours that the methods' notes cite mostly used earlier builds of the programs."], "on r²SCAN": ["Aligned by the mean electrostatic potential, HSE06's valence-band top lies 0.65 eV below r²SCAN's, and its conduction-band bottom 0.08 eV above r²SCAN's, whose gap is 4.35 eV with the supercell's settings. Unless it is said below, a deep level stays put while those edges move, so its depth changes by that edge's shift.", "With r²SCAN, VASP also relaxed the states that are stable or nearly so in a larger supercell, of 240 atoms whose images lie 14.4 Å apart, and corrected them likewise. That changed their energies by −0.81 eV at +5, −0.46 eV at +4, −0.19 eV at +3, −0.15 eV at +2, −0.03 eV at +1, −0.01 eV at 0 and −0.03 eV at −1. The results include those changes, while the structures and the relaxation that follows a capture are the first cell's. Any other charge takes the change of the nearest one that was repeated. Counting from the valence-band top, the first cell alone gave (+5/+4) at 0.04 eV; (+4/+3) at 0.18 eV; (+3/+2) at 0.63 eV; (+2/+1) at 1.14 eV; (+1/0) at 1.21 eV; (0/−1) at 1.82 eV. A still larger cell might move (+5/+4) and (+4/+3) by up to as much again, either way.", "The level (+2/0) takes more than one electron at once, but there the charge +1 lies 0.01 eV higher, so near that a negative U isn't shown.", "At a charge of −1, it has 1 B at 1.54 Å and 3 Al at 1.92 Å, where N had 1 B at 1.63 Å and 3 Al at 1.90 Å. At a charge of 0, with one unpaired electron and 52% of the atoms' spin on one C, it has 1 B at 1.63 Å and 3 Al at 1.96 to 1.99 Å, where N had 1 B at 1.63 Å and 3 Al at 1.90 Å. At a charge of +2, with one unpaired electron and 52% of the atoms' spin on one C, it has 1 N at 1.52 Å, 1 B at 1.69 Å and 1 Al at 2.02 Å, where N had 1 B at 1.63 Å and 3 Al at 1.90 Å (of which 2 Al are now 2.16 to 2.23 Å away), and lies 0.4 Å off the site, and one Al atom has moved 0.9 Å towards the defect's site.", "These energies put the crystal 135 meV per atom above its competing phases of other formulas, so it is taken as level with them, which narrows the chemical potentials' range or fixes them.", "At a charge of 0 the defect can capture an electron from the conduction-band bottom, which frees 3.28 eV. The atoms then move, by 3.2 amu^½ Å in mass-weighted distance, and give 0.94 eV to phonons, so the emission peaks at 2.35 eV. Of that relaxation, 0.24 eV is the correction for the cell's size, mostly for the ions' polarisation beyond it. The motion and its forces are only those within the cell. By the forces that set off that motion, the phonons' mean energy is 75 meV, and so the Huang–Rhys factor is 12. That makes the band 0.62 eV wide at half its height in the cold, and 0.66 eV at 300 K. The two states' parabolas cross 1.5 eV up, which is the classical barrier to capture without light. Any error in HSE06's gap passes into these energies. Stiff modes rule the phonons' mean energy, so the Huang–Rhys factor is a lower bound. The electron is taken from its band's edge, though by this method it first traps itself in this crystal, by perhaps 0.32 eV, which would lower the zero-phonon line by as much. In our tests of an earlier version of this method in GaN, emission peaks were 0.15 to 0.9 eV too low, or 4 to 26% of its gap.", "At a charge of +5 the correction for the cell's size is 4.9 eV. It takes the charge as a point, and hasn't been tested here at so high a charge, so what rests on that state is less sure than usual.", "N₂ is taken as no richer than at 1000 K and 1 bar, and all else is at 0 K. With the Fermi level less than 0.41 eV above the valence-band top, or less than 1.31 eV below the conduction-band bottom, its energy is below zero, so it would form until it had pushed the Fermi level back. No growth is in equilibrium with so unstable a crystal. ", "The size correction reaches 4.9 eV in the first supercell, so the energy at a charge of +5, +4 and +3 is less sure. The level (+5/+4) lies inside r²SCAN's own valence band, and would leave the gap if it moved with that edge to HSE06's. The level (+4/+3) lies inside r²SCAN's own valence band, and would leave the gap if it moved with that edge to HSE06's. The charges +4 and +3 are stable by 0.11 eV at most, which is within this method's error, so they may not all be stable. Its structure at a charge of +5 isn't described here, and may differ by bonds that are broken or made. HSE06 often makes so wide a gap too narrow, by a few tenths of an eV or, in the widest, by over 2 eV, so levels may lie further from one edge or both than is given, and one just inside the true gap may be missed. The edges' error also passes into the formation energies of charged states, and of those with a shallow or localised carrier.", "The chemical potentials rest on energies at 0 K in r²SCAN, by our DFT code, of the elements, the host and any competing phases, each relaxed within its symmetry and searched for lower magnetic states in small cells. Those phases were picked from lists of known and predicted crystals by earlier calculations and learned potentials' estimates, so one may have been missed. Unmeasured cells that seem to be only the host with a little of the guest weren't counted.", "At a charge of +4 it has moved so far that it is really an interstitial beside a vacancy."], "on HSE06": ["Our DFT code then relaxed the perfect cell and eight of the defect's structures in HSE06, on the same lattice. The perfect cell's atoms moved by up to 0.01 Å, which gained 0.01 eV, and the defect's structures were given the same moves beforehand. The valence-band top and the gap of 5.04 eV are HSE06's by our DFT code for the crystal's own cell, whose atoms were relaxed likewise, but on a k-mesh and with its symmetry kept. That narrowed the gap by 0.04 eV.", "At each structure's end our DFT code searched for a lower electronic state, with the net spin free. The atoms were held in that search, so it can miss a state that is lower only once they have moved. For the states that count it found none more than 0.03 eV lower.", "With r²SCAN, VASP also relaxed the states that are stable or nearly so in a larger supercell, of 240 atoms whose images lie 14.4 Å apart, and corrected them likewise. That changed their energies by −0.81 eV at +5, −0.46 eV at +4, −0.19 eV at +3, −0.15 eV at +2, −0.03 eV at +1, −0.01 eV at 0 and −0.03 eV at −1. HSE06 wasn't run in that cell, and its energies at those charges are given the same changes. A still larger cell might move a level by up to as much again, either way. Any other charge takes the change of the nearest one that was repeated.", "As the Fermi level rises through the gap, the defect's charge goes from +5 to +3, then +2, then +1, then 0, then −1. (+5/+3) lies 0.43 eV above the valence-band top and 4.62 eV below the conduction-band bottom.", "Counting from the valence-band top, the study from r²SCAN's energies, in HSE06's gap of 5.08 eV on r²SCAN's structure, has (+5/+4) at 0.39 eV; (+4/+3) at 0.45 eV; (+3/+2) at 0.67 eV; (+2/0) at 1.25 eV; (0/−1) at 1.80 eV.", "At a charge of −1, it has 1 B at 1.53 Å and 3 Al at 1.92 Å, where N had 1 B at 1.63 Å and 3 Al at 1.90 Å. At a charge of 0, with one unpaired electron and 52% of the atoms' spin on one C, it has 1 B at 1.63 Å and 3 Al at 1.97 to 2.02 Å, where N had 1 B at 1.63 Å and 3 Al at 1.90 Å. At a charge of +1, it has 1 B at 1.66 Å, 1 N at 1.71 Å and 3 Al at 1.96 to 2.05 Å, where N had 1 B at 1.63 Å and 3 Al at 1.90 Å, and one Al atom has moved 1.0 Å towards the defect's site. At a charge of +2, with one unpaired electron and 45% of the atoms' spin on one C, it has 1 N at 1.50 Å, 1 B at 1.68 Å and 1 Al at 2.01 Å, where N had 1 B at 1.63 Å and 3 Al at 1.90 Å (of which 2 Al are now 2.17 to 2.25 Å away), and lies 0.4 Å off the site, and one Al atom has moved 0.9 Å towards the defect's site.", "The defect's own relaxation in HSE06 gained 0.02 eV at +5, 0.02 eV at +4, 0.02 eV at +3, 0.02 eV at +2, 0.01 eV at +1, 0.01 eV at 0 and 0.01 eV at −1.", "Of that relaxation, 0.25 eV is the correction for the cell's size, mostly for the ions' polarisation beyond it. The motion and its forces are only those within the cell. By the forces that set off that motion, the phonons' mean energy is 78 meV, and so the Huang–Rhys factor is 14. That makes the band 0.69 eV wide at half its height in the cold, and 0.73 eV at 300 K. The two states' parabolas cross 1.2 eV up, which is the classical barrier to capture without light. Any error in HSE06's gap passes into these energies. Stiff modes rule the phonons' mean energy, so the Huang–Rhys factor is a lower bound. This hybrid's light, as it's calculated here, wasn't checked against measurement.", "At a charge of +5 the correction for the cell's size is 5.0 eV. It takes the charge as a point, and hasn't been tested here at so high a charge, so what rests on that state is less sure than usual.", "The charge 0 is stable by only 0.10 eV, which is within this method's error, so it may not be stable at all. HSE06 often makes so wide a gap too narrow, by a few tenths of an eV or, in the widest, by over 2 eV, so levels may lie further from one edge or both than is given, and one just inside the true gap may be missed."], "on DD-RSH-CAM": ["Our DFT code then relaxed the perfect cell and eight of the defect's structures in DD-RSH-CAM, on the same lattice. The perfect cell's atoms hardly moved. The valence-band top and the gap of 5.89 eV are DD-RSH-CAM's by our DFT code for the crystal's own cell, whose atoms were relaxed likewise, but on a k-mesh and with its symmetry kept. That hardly changed the gap. DD-RSH-CAM's share of exact exchange falls from 100% at short range to 23% at long range, which is the inverse of the crystal's electronic permittivity, and is half way between at 0.3 Å.", "At each structure's end our DFT code searched for a lower electronic state, with the net spin free. The atoms were held in that search, so it can miss a state that is lower only once they have moved. For the states that count it found none more than 0.03 eV lower.", "With r²SCAN, VASP also relaxed the states that are stable or nearly so in a larger supercell, of 240 atoms whose images lie 14.4 Å apart, and corrected them likewise. That changed their energies by −0.81 eV at +5, −0.46 eV at +4, −0.19 eV at +3, −0.15 eV at +2, −0.03 eV at +1, −0.01 eV at 0 and −0.03 eV at −1. DD-RSH-CAM wasn't run in that cell, and its energies at those charges are given the same changes. A still larger cell might move a level by up to as much again, either way. Any other charge takes the change of the nearest one that was repeated.", "As the Fermi level rises through the gap, the defect's charge goes from +5 to +4, then +3, then +2, then +1, then 0, then −1. (+5/+4) lies 1.02 eV above the valence-band top and 4.87 eV below the conduction-band bottom. (+4/+3) lies 1.21 eV above the valence-band top and 4.68 eV below the conduction-band bottom. (+3/+2) lies 1.30 eV above the valence-band top and 4.60 eV below the conduction-band bottom. (+2/+1) lies 1.76 eV above the valence-band top and 4.13 eV below the conduction-band bottom. (+1/0) lies 2.09 eV above the valence-band top and 3.80 eV below the conduction-band bottom. (0/−1) lies 2.11 eV above the valence-band top and 3.79 eV below the conduction-band bottom.", "Counting from the valence-band top, the study from r²SCAN's energies, in HSE06's gap of 5.1 eV, has (+5/+4) at 0.39 eV; (+4/+3) at 0.45 eV; (+3/+2) at 0.67 eV; (+2/0) at 1.25 eV; (0/−1) at 1.80 eV. That puts (+5/+4) 4.69 eV, (+4/+3) 4.64 eV, (+3/+2) 4.41 eV, (+2/0) 3.84 eV and (0/−1) 3.28 eV below HSE06's conduction-band bottom.", "At a charge of −1, it has 1 B at 1.54 Å and 3 Al at 1.93 Å, where N had 1 B at 1.63 Å and 3 Al at 1.90 Å. At a charge of 0, with one unpaired electron and 53% of the atoms' spin on one C, it has 1 B at 1.63 Å and 3 Al at 1.98 to 2.02 Å, where N had 1 B at 1.63 Å and 3 Al at 1.90 Å. At a charge of +1, it has 1 B at 1.67 Å, 1 N at 1.72 Å and 3 Al at 1.97 to 2.05 Å, where N had 1 B at 1.63 Å and 3 Al at 1.90 Å, and one Al atom has moved 1.0 Å towards the defect's site. At a charge of +2, with one unpaired electron and 47% of the atoms' spin on one C, it has 1 N at 1.50 Å, 1 B at 1.69 Å and 1 Al at 2.01 Å, where N had 1 B at 1.63 Å and 3 Al at 1.90 Å (of which 2 Al are now 2.19 to 2.27 Å away), and lies 0.4 Å off the site, and one Al atom has moved 1.0 Å towards the defect's site.", "The defect's own relaxation in DD-RSH-CAM gained 0.05 eV at +5, 0.05 eV at +4, 0.03 eV at +3, 0.03 eV at +2, 0.02 eV at +1, 0.02 eV at 0 and 0.01 eV at −1.", "At a charge of 0 the defect can capture an electron from the conduction-band bottom, which frees 3.79 eV. The atoms then move, by 3.3 amu^½ Å in mass-weighted distance, and give 1.15 eV to phonons, so the emission peaks at 2.63 eV. Of that relaxation, 0.25 eV is the correction for the cell's size, mostly for the ions' polarisation beyond it. The motion and its forces are only those within the cell. By the forces that set off that motion, the phonons' mean energy is 73 meV, and so the Huang–Rhys factor is 16. That makes the band 0.68 eV wide at half its height in the cold, and 0.73 eV at 300 K. The two states' parabolas cross 1.5 eV up, which is the classical barrier to capture without light. Any error in DD-RSH-CAM's gap passes into these energies. Stiff modes rule the phonons' mean energy, so the Huang–Rhys factor is a lower bound. This hybrid's light, as it's calculated here, wasn't checked against measurement.", "At a charge of +5 the correction for the cell's size is 5.0 eV. It takes the charge as a point, and hasn't been tested here at so high a charge, so what rests on that state is less sure than usual.", "The charges +4, +3 and 0 are stable by 0.09 eV at most, which is within this method's error, so they may not all be stable."]}, "run_times": ["HSE06 single point, with a search for lower states, in our DFT code, 2 runs (96 atoms): 141 to 156 s each on 8 vCPUs (AMD EPYC, Intel Xeon).", "HSE06 relaxation, with a search for lower states, in our DFT code, 9 runs (96 atoms): 151 to 1,086 s each on 8 vCPUs (AMD EPYC, Intel Xeon).", "HSE06 band edges of the host in our DFT code (16 atoms): 18 s on 16 vCPUs (AMD EPYC).", "HSE06 relaxation of the host's own cell in our DFT code (16 atoms): 50 s on 8 vCPUs (AMD EPYC).", "HSE06 band edges of the host in our DFT code (16 atoms): 128 s on 8 vCPUs (Intel Xeon).", "DD-RSH-CAM single point, with a search for lower states, in our DFT code, 2 runs (96 atoms): 229 to 243 s each on 8 vCPUs (AMD EPYC, Intel Xeon).", "DD-RSH-CAM relaxation, with a search for lower states, in our DFT code, 9 runs (96 atoms): 151 to 2,218 s each on 8 vCPUs (AMD EPYC, Intel Xeon).", "DD-RSH-CAM band edges of the host in our DFT code (16 atoms): 27 s on 16 vCPUs (AMD EPYC).", "DD-RSH-CAM relaxation of the host's own cell in our DFT code (16 atoms): 93 s on 8 vCPUs (AMD EPYC).", "DD-RSH-CAM band edges of the host in our DFT code (16 atoms): 83 s on 8 vCPUs (AMD EPYC).", "HSE06 single point of a reference in our DFT code, 2 runs (2 to 4 atoms): 8 to 26 s each on 8 vCPUs (AMD EPYC).", "r²SCAN single point, with a search for lower states, in our DFT code, 7 runs (96 atoms): 30 to 140 s each on 8 vCPUs (AMD EPYC, Intel Xeon).", "r²SCAN single point of a reference in our DFT code, 2 runs (2 to 4 atoms): 3 to 4 s each on 8 vCPUs (AMD EPYC).", "G₀W₀ of the host in our DFT code (16 atoms): 20 s on 16 vCPUs (AMD EPYC).", "G₀W₀ of a doped supercell in our DFT code, 4 runs (96 atoms): 44 to 175 s each on 16 vCPUs (AMD EPYC, Intel Xeon)."]}